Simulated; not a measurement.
{"material": "amorphous Si₀.₈Al₀.₂O₁.₉ on GaN", "family": "amorphous insulators on GaN and silicon carbide", "design": {"channel": "GaN", "host": "Si", "guest": "Al", "share": 0.2, "nitrogen": 0}, "what": "one cell of amorphous Si₀.₈Al₀.₂O₁.₉", "formula": "Al8O76Si32", "method": "Quenched from the melt with the learned potential PET-MAD, which also gave the vibrations, and relaxed with its cell in r²SCAN (our DFT code). The gap with vibrations is from one snapshot, so its difference from the gap at rest is noisy. A gap is at Γ. It passes over one filled level for every 20 anions, and up to as many empty ones that are spread over fewer than ten atoms. The optical permittivity is from r²SCAN in VASP.", "check_against_measurements": {"summary": "Barriers for holes were compared with 18 photoemission values from three groups, mostly of simple oxides on GaN. A change of insulator within one group's values was 0.63 eV off, against 1.03 eV for predicting no change, but among the metal oxides alone it was hardly better than predicting no change. Barriers for electrons failed the same check (1.6 eV off, no better than no change), and oxynitrides, the interface's own dipole and the other properties are unchecked.", "properties": {"barrier for holes": {"bar": "missed, with an error in a change of 0.63 eV, where 0.5 was allowed and predicting no change gives 1.03", "least_change_taken_as_resolved": "0.65 eV"}}, "failed": {"barrier for electrons": "an error in a change of 1.63 eV, against a bar of 0.50 and 1.60 for predicting no change"}}, "known_limit": "Against 12 measured cases on GaN and SiC, ten of this method's conduction edges were within about 0.8 eV, as often high as low. MgO's was about 3 eV too low, and that of an oxide of Al and Ti 1.5 eV too high. So a change in the barrier for electrons between insulators was no better than predicting none.", "caveats": ["By our own rule, a cell is partly crystallised if its cations' strongest Bragg peak is over half a perfect crystal's. Glassy ones have 0.15 to 0.4 of it, and some lie between.", "The hybrid's gaps of these glasses can miss those of real films by about 2 eV either way. Silica's is 9.9 eV against a measured 8.9 (Afanas'ev and Stesmans, 2000), and MgO's barriers on GaN are 2.3 eV for holes and 0.1 for electrons, against a measured 1.2 and 2.8 (Supardan and colleagues, 2019)."], "quench_ps": 13.8, "partly_crystallised": false, "density_g_cm3": 2.086, "optical_permittivity_zz": 2.077, "gap_ev": {"r2scan": 5.03, "hse06": 6.123, "dielectric_dependent_pbe0": 9.3, "dielectric_dependent_pbe0_with_vibrations": 8.807}, "cations": {"Al": {"anions_around": 4.125, "median_bond_angstrom": 1.761}, "Si": {"anions_around": 4.031, "median_bond_angstrom": 1.617}}, "largest_force_left_ev_angstrom": 0.042, "structure_from_learned_potential": {"lattice_angstrom": [[12.317, 0.0, 0.0], [0.0, 12.317, 0.0], [0.0, 0.0, 12.317]], "sites_fractional": [["O", 0.2243, 0.6996, 0.5928], ["Al", 0.4174, 0.7641, 0.8342], ["O", 0.639, 0.5693, 0.6662], ["O", 0.6449, 0.0888, 0.5213], ["Si", 0.1571, 0.33, 0.8849], ["O", 0.7997, 0.9877, 0.9415], ["Si", 0.945, 0.731, 0.9961], ["O", 0.9992, 0.8982, 0.5361], ["Si", 0.5057, 0.5912, 0.9723], ["O", 0.3218, 0.2834, 0.6277], ["O", 0.0912, 0.8155, 0.7077], ["Si", 0.723, 0.6668, 0.9123], ["O", 0.3291, 0.2255, 0.1737], ["Si", 0.4731, 0.7373, 0.3448], ["O", 0.9286, 0.4068, 0.8005], ["O", 0.5798, 0.7852, 0.4023], ["Si", 0.1566, 0.4539, 0.4455], ["Si", 0.4345, 0.3442, 0.5936], ["O", 0.741, 0.2332, 0.6496], ["Si", 0.1724, 0.8265, 0.2655], ["O", 0.9064, 0.3197, 0.5357], ["O", 0.5826, 0.051, 0.9646], ["O", 0.3777, 0.7135, 0.4352], ["O", 0.1368, 0.4596, 0.8901], ["O", 0.4804, 0.5305, 0.0867], ["Si", 0.756, 0.0429, 0.465], ["O", 0.2063, 0.576, 0.4199], ["O", 0.0602, 0.1724, 0.3366], ["Si", 0.2542, 0.6889, 0.4673], ["O", 0.6871, 0.2798, 0.4569], ["O", 0.6391, 0.7875, 0.6056], ["Si", 0.9072, 0.4256, 0.4587], ["O", 0.4944, 0.684, 0.737], ["O", 0.1362, 0.2205, 0.5469], ["O", 0.5291, 0.5044, 0.8776], ["O", 0.301, 0.5824, 0.193], ["O", 0.2064, 0.3557, 0.3784], ["Si", 0.681, 0.8004, 0.4828], ["Si", 0.3871, 0.9291, 0.1931], ["O", 0.9533, 0.4427, 0.0392], ["O", 0.442, 0.3844, 0.4683], ["Si", 0.6226, 0.6952, 0.6957], ["Si", 0.0273, 0.4273, 0.1431], ["O", 0.4073, 0.6714, 0.9411], ["Al", 0.2268, 0.2791, 0.1001], ["Al", 0.1727, 0.2161, 0.4079], ["Si", 0.7864, 0.1322, 0.2246], ["O", 0.9933, 0.62, 0.9224], ["O", 0.0525, 0.5486, 0.2052], ["O", 0.8962, 0.8891, 0.74], ["O", 0.1359, 0.3102, 0.7453], ["Al", 0.0362, 0.8324, 0.4221], ["O", 0.619, 0.6612, 0.9898], ["O", 0.968, 0.7007, 0.391], ["Si", 0.9909, 0.2948, 0.7855], ["Al", 0.0039, 0.6862, 0.2424], ["O", 0.7493, 0.912, 0.4741], ["O", 0.1734, 0.6208, 0.0236], ["O", 0.9363, 0.7092, 0.1231], ["O", 0.8571, 0.1031, 0.5295], ["Al", 0.9053, 0.4893, 0.9147], ["Si", 0.1273, 0.5884, 0.9059], ["O", 0.1084, 0.2079, 0.1242], ["Si", 0.1947, 0.3094, 0.6189], ["Si", 0.2002, 0.7442, 0.7168], ["O", 0.4105, 0.4263, 0.2614], ["O", 0.9245, 0.7206, 0.6045], ["O", 0.6978, 0.7274, 0.7983], ["O", 0.164, 0.4259, 0.1207], ["O", 0.2544, 0.9065, 0.2098], ["O", 0.4927, 0.6253, 0.2804], ["O", 0.4351, 0.8275, 0.2596], ["O", 0.5302, 0.2543, 0.6106], ["Si", 0.4838, 0.3595, 0.346], ["Si", 0.8625, 0.2138, 0.6016], ["O", 0.2852, 0.1413, 0.3719], ["O", 0.1479, 0.7087, 0.2103], ["O", 0.7706, 0.066, 0.3374], ["O", 0.3013, 0.8041, 0.7659], ["O", 0.9119, 0.1396, 0.1891], ["Si", 0.5233, 0.9309, 0.9844], ["O", 0.8204, 0.4132, 0.3609], ["Si", 0.9746, 0.8365, 0.651], ["Al", 0.8765, 0.89, 0.8797], ["O", 0.171, 0.6429, 0.7983], ["Si", 0.0197, 0.2079, 0.2195], ["O", 0.9838, 0.3386, 0.2247], ["Si", 0.8809, 0.6619, 0.4962], ["O", 0.4187, 0.9258, 0.067], ["O", 0.0467, 0.8647, 0.2834], ["O", 0.1726, 0.433, 0.5761], ["O", 0.8206, 0.754, 0.9497], ["Si", 0.1813, 0.5742, 0.1469], ["O", 0.4917, 0.8748, 0.8734], ["O", 0.7379, 0.2532, 0.2455], ["Si", 0.3732, 0.1612, 0.2784], ["O", 0.9954, 0.8403, 0.949], ["O", 0.9424, 0.2048, 0.7075], ["O", 0.7829, 0.5519, 0.9078], ["O", 0.4392, 0.4467, 0.6706], ["Si", 0.6963, 0.0038, 0.0199], ["O", 0.0427, 0.2629, 0.9027], ["O", 0.7665, 0.7049, 0.4527], ["Al", 0.522, 0.5295, 0.7409], ["O", 0.4774, 0.2307, 0.3244], ["O", 0.0273, 0.4573, 0.4178], ["Si", 0.6433, 0.2147, 0.5621], ["O", 0.2521, 0.29, 0.9586], ["O", 0.4212, 0.0422, 0.245], ["O", 0.1853, 0.7935, 0.4026], ["Si", 0.4261, 0.5413, 0.2036], ["O", 0.6056, 0.406, 0.3196], ["O", 0.8735, 0.5359, 0.5224], ["Si", 0.7141, 0.3373, 0.3425], ["O", 0.7246, 0.0721, 0.1279], ["O", 0.6352, 0.8867, 0.0481]]}, "structure_after_r2scan": {"lattice_angstrom": [[12.504, -0.336, 0.391], [-0.336, 12.228, -0.084], [0.391, -0.084, 12.156]], "sites_fractional": [["O", 0.236, 0.7034, 0.5922], ["Al", 0.4222, 0.7501, 0.8389], ["O", 0.6404, 0.5587, 0.6612], ["O", 0.633, 0.0775, 0.5265], ["Si", 0.1383, 0.3253, 0.8777], ["O", 0.8204, 0.997, 0.9463], ["Si", 0.9441, 0.7305, 0.0008], ["O", 0.0225, 0.9072, 0.5407], ["Si", 0.5082, 0.5825, 0.9762], ["O", 0.3056, 0.2739, 0.6298], ["O", 0.1068, 0.82, 0.7094], ["Si", 0.7264, 0.6633, 0.9156], ["O", 0.3243, 0.2545, 0.1546], ["Si", 0.4821, 0.7621, 0.3373], ["O", 0.9166, 0.399, 0.8079], ["O", 0.5928, 0.7697, 0.3985], ["Si", 0.1549, 0.4544, 0.4425], ["Si", 0.4259, 0.3287, 0.6039], ["O", 0.7219, 0.2279, 0.6548], ["Si", 0.1855, 0.8224, 0.2633], ["O", 0.8965, 0.3226, 0.5479], ["O", 0.6023, 0.043, 0.9519], ["O", 0.3826, 0.7248, 0.4255], ["O", 0.1199, 0.4551, 0.8863], ["O", 0.4777, 0.5169, 0.0902], ["Si", 0.7448, 0.0406, 0.4639], ["O", 0.2105, 0.5777, 0.4179], ["O", 0.0521, 0.1647, 0.3311], ["Si", 0.2605, 0.6925, 0.4633], ["O", 0.6724, 0.2746, 0.4614], ["O", 0.6398, 0.7797, 0.6082], ["Si", 0.9049, 0.4284, 0.4701], ["O", 0.4995, 0.668, 0.7422], ["O", 0.1276, 0.2164, 0.5364], ["O", 0.5366, 0.4955, 0.8808], ["O", 0.2938, 0.5698, 0.1867], ["O", 0.1971, 0.3586, 0.3649], ["Si", 0.6861, 0.7923, 0.4827], ["Si", 0.4062, 0.9438, 0.1935], ["O", 0.9411, 0.4378, 0.0477], ["O", 0.4457, 0.3748, 0.4803], ["Si", 0.6278, 0.6843, 0.6979], ["Si", 0.018, 0.4253, 0.1446], ["O", 0.4117, 0.6584, 0.9488], ["Al", 0.2176, 0.2857, 0.0851], ["Al", 0.1639, 0.217, 0.394], ["Si", 0.7789, 0.1365, 0.2238], ["O", 0.9902, 0.6173, 0.9291], ["O", 0.0476, 0.5484, 0.2047], ["O", 0.9168, 0.8957, 0.7483], ["O", 0.1157, 0.3046, 0.7388], ["Al", 0.0489, 0.8347, 0.4247], ["O", 0.6185, 0.6598, 0.9943], ["O", 0.9748, 0.7029, 0.3938], ["Si", 0.9732, 0.2868, 0.7884], ["Al", 0.0079, 0.6888, 0.2423], ["O", 0.7498, 0.9097, 0.4711], ["O", 0.1741, 0.619, 0.016], ["O", 0.9355, 0.7098, 0.1302], ["O", 0.8426, 0.1061, 0.5258], ["Al", 0.8972, 0.4838, 0.9241], ["Si", 0.12, 0.5849, 0.9036], ["O", 0.1038, 0.2043, 0.1173], ["Si", 0.1847, 0.3037, 0.6126], ["Si", 0.2077, 0.7444, 0.7189], ["O", 0.4215, 0.4702, 0.2997], ["O", 0.9354, 0.7283, 0.6081], ["O", 0.7056, 0.7147, 0.7969], ["O", 0.1525, 0.4257, 0.1105], ["O", 0.2794, 0.8971, 0.2116], ["O", 0.4782, 0.672, 0.24], ["O", 0.4657, 0.8807, 0.2868], ["O", 0.5125, 0.2355, 0.6179], ["Si", 0.4875, 0.3776, 0.3524], ["Si", 0.8447, 0.2123, 0.6073], ["O", 0.2784, 0.153, 0.3496], ["O", 0.1537, 0.7064, 0.2038], ["O", 0.7532, 0.0667, 0.335], ["O", 0.31, 0.7923, 0.7765], ["O", 0.9045, 0.1355, 0.1868], ["Si", 0.5426, 0.9203, 0.9773], ["O", 0.8212, 0.4144, 0.3742], ["Si", 0.9943, 0.8428, 0.6562], ["Al", 0.8936, 0.8945, 0.8892], ["O", 0.1629, 0.6381, 0.791], ["Si", 0.0136, 0.2027, 0.2167], ["O", 0.9806, 0.3328, 0.2298], ["Si", 0.8864, 0.6655, 0.5039], ["O", 0.4417, 0.9125, 0.0691], ["O", 0.0641, 0.8641, 0.2831], ["O", 0.1751, 0.4289, 0.5715], ["O", 0.8255, 0.7535, 0.9519], ["Si", 0.1786, 0.5713, 0.1402], ["O", 0.5077, 0.8597, 0.8689], ["O", 0.7399, 0.2591, 0.2494], ["Si", 0.367, 0.186, 0.2534], ["O", 0.0023, 0.8412, 0.9555], ["O", 0.9184, 0.1967, 0.712], ["O", 0.7818, 0.5491, 0.9185], ["O", 0.435, 0.4274, 0.6884], ["Si", 0.708, 0.0071, 0.0155], ["O", 0.0234, 0.255, 0.9033], ["O", 0.7764, 0.7033, 0.4599], ["Al", 0.5244, 0.5155, 0.7437], ["O", 0.4688, 0.2579, 0.2995], ["O", 0.0269, 0.4594, 0.4268], ["Si", 0.6283, 0.2045, 0.5682], ["O", 0.2361, 0.2904, 0.9397], ["O", 0.4177, 0.0723, 0.209], ["O", 0.192, 0.7904, 0.4005], ["Si", 0.4201, 0.5564, 0.2032], ["O", 0.6142, 0.4157, 0.3295], ["O", 0.8743, 0.5398, 0.5357], ["Si", 0.7126, 0.3407, 0.3514], ["O", 0.7161, 0.0816, 0.125], ["O", 0.65, 0.8838, 0.0398]]}, "run_times": ["r²SCAN and HSE06 on the channel's crystal in our DFT code (4 atoms): 11 s on 16 vCPUs (Intel Xeon).", "melt, quench and vibrations of the glass with PET-MAD, 6 runs (116 atoms): 2,184 to 2,346 s each on 4 vCPUs (AMD EPYC).", "r²SCAN relaxation of the glass in our DFT code, 6 runs (116 atoms): 107 to 225 s each on 16 vCPUs (AMD EPYC, Intel Xeon).", "levels of the glass in our DFT code, once with HSE06 and twice with dielectric-dependent PBE0, 6 runs (116 atoms): 189 to 423 s each on 16 vCPUs (AMD EPYC).", "melt and quench of the insulator on the channel with PET-MAD, 10 runs (293 atoms): 692 to 1,812 s each on 16 vCPUs (AMD EPYC, Intel Xeon).", "r²SCAN relaxation of the stack in our DFT code, 10 runs (383 atoms): 244 to 848 s each on 16 vCPUs (AMD EPYC, Intel Xeon)."]}